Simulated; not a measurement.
{"formula": "HgCdTeS", "space_group": "R3m", "property": "surface energy and work function", "of": {"face": "(0 0 0 1)", "terminations": ["Te, with Hg at 1.14 Å beneath it as cut", "Cd, with S at 0.65 Å beneath it as cut"]}, "method": {"name": "r²SCAN+rVV10 on a slab", "program": "dft", "known_error": "In our r²SCAN tests, work functions were 0.2 eV too low on average and up to 0.7 (37 faces of 16 crystals), and five elements' mean surface energies within 21% of measurement; compounds' are untested."}, "notes": ["The surface stress is rough: in our test on one face of a metal, it went from 0.8 to 1.9 N/m with the mesh and the thickness.", "The cut breaks 6.0 Cd–Te (2.83 Å) bonds per nm², for the two new faces together.", "The slab's two sides differ, so its energy and stress are their means, and any pair of numbers is in the order of the terminations.", "The slab is bare and stoichiometric. A learned potential (PET-OMat) chose its cut and starting positions, from which r²SCAN+rVV10 relaxed it, with its middle held. A reconstruction may have been missed, and no other thickness was tried.", "The values leave out spin–orbit coupling."], "caution": "The crystal's structure or ground state is in some doubt; see the notes after the results.", "structure": {"cell": {"a": 4.377, "c": 21.51}, "sites": [["Hg", "3a", 0, 0, 0], ["Cd", "3a", 0, 0, 0.482], ["Te", "3a", 0, 0, 0.6137], ["S", "3a", 0, 0, 0.1185]], "relaxed_in": "r²SCAN+rVV10", "starting_structure": "a calculated one from the Alexandria database", "slab": {"atoms": 8, "thickness_A": 14.3, "surface_cell": {"a": 4.38, "b": 4.38, "gamma": 120.0}}}, "values": {"mean_surface_energy_J_per_m2": 0.62, "work_function_eV": [5.75, 3.2], "mean_tensile_surface_stress_averaged_over_directions_N_per_m": 0.2, "outer_atoms_move_out_from_slab_middle_A": [{"Te": 0.1}, {"Cd": -0.66}]}, "ground_state": {"method": "r²SCAN+rVV10", "program": "dft", "energy_above_hull_meV_per_atom": 85, "magnetic_order": "none"}, "notes_on_the_results": {"notes": ["Another cut of this face gives 0.71 J/m², as the mean of its two sides.", "The remaining notes are on the crystal's structure and ground state.", "The ground state's bands, in r²SCAN+rVV10, touch or overlap only slightly, and that functional can close a real gap."]}, "run_times": {"this_property": ["The learned potential PET-OMat, first guess at the structure, which DFT may not use (4 atoms): 8 s on 4 vCPUs (AMD EPYC).", "The learned potential PET-OMat, screening and relaxations of candidate slabs, 3 runs (at most 112 atoms): from 29 s (1 face) to 2.7 min (12 faces) on 16 vCPUs (AMD EPYC), summing to 4.4 min.", "r²SCAN+rVV10 relaxation in a fixed cell, 4 runs (cell with vacuum): from 12 s (8 atoms, 81 k-points, 5 steps) to 2.5 min (32 atoms, 25 k-points, 7 steps) on 16 vCPUs (AMD EPYC), summing to 5.2 min.", "r²SCAN+rVV10 single point, 5 runs: from 49 s (8 atoms, 1,064 k-points) to 81 s (28 atoms, 64 k-points, cell with vacuum) on 16 vCPUs (AMD EPYC), summing to 5.5 min.", "r²SCAN+rVV10 single point, 3 runs: from 20 s (8 atoms, 169 k-points, cell with vacuum) to 2.0 min (4 atoms, 1,920 k-points) on 4 vCPUs (AMD EPYC), summing to 3.2 min.", "r²SCAN+rVV10 single point with band energies, 2 runs (cell with vacuum): 1.9 min (28 atoms, 64 k-points, bands at 20 k-points) and 2.0 min (32 atoms, 56 k-points, bands at 16 k-points) on 16 vCPUs (AMD EPYC).", "Together these used 5.3 vCPU-hours.", "These runs were for 4 cuts of its faces together."]}}